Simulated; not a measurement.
{"formula": "CeOs4B4", "space_group": "P4_2/n", "property": "relaxed structure and formation energy", "method": {"name": "r²SCAN", "program": "our DFT code", "known_error": "On alloys and other crystals with few anions or none in our tests, it missed measured formation enthalpies by 0.05 eV per atom and volumes by 1.5% on average."}, "notes": ["A learned potential took the relaxation's first steps, and DFT finished it. No distortion of lower symmetry was looked for, except any that an order of spins or orbitals brings, so the crystal may be unstable against one.", "The values with spin–orbit coupling rest on a further run, with no atom moved and the spins started along c. All the others leave it out. In our tests on six compounds, our DFT code and VASP differed by 0.01 eV per atom on average in the coupling's effect on the formation energy.", "The hull is built from a list of measured and predicted phases of these elements, in the same method. Most of those were relaxed by a learned potential and then loosely by DFT, which in a few left the potential's cell as it was.", "In our tests the cohesive energies of 22 transition metals missed by 0.4 eV per atom on average, and a compound carries its elements' errors in proportion.", "The formation energy is relative to fcc Ce, hcp Os and α-rhombohedral B.", "Our list of phases has no other structure of this formula, so none was compared.", "r²SCAN leaves the 4f electron of trivalent Ce at the Fermi level, which can make an insulator a metal. A partly filled 4f shell has several states in r²SCAN, and a calculation can end in one that is up to 0.1 eV per atom above the lowest.", "Its gap is called direct or indirect in the zone of the magnetic cell, which is twice as large as the crystal's primitive cell and folds its bands.", "In our tests on intermetallic compounds and pnictides of trivalent Ce, HSE06 closed so narrow a gap in about half, and widened it in most others. So the gap in r²SCAN can be too wide as well as too narrow, and the crystal may be a metal.", "r²SCAN can choose the wrong magnetic order, or give one to a crystal that really has none.", "The moment on Ce is the spin alone, without the orbital moment, which opposes the spin and is usually larger."], "caution": "Some of these results are doubtful; see the notes after them.", "structure": {"origin_choice": 2, "cell": {"a": 7.551, "c": 3.998}, "sites": [["Ce", "2a", 0.25, 0.25, 0.25], ["Os", "8g", 0.1056, 0.6418, 0.1397], ["B", "8g", 0.0313, 0.9131, 0.1392]], "relaxed_in": "r²SCAN", "before_relaxation": {"source": "a calculated one from the Materials Project", "space_group": "P4_2/n", "origin_choice": 2, "cell": {"a": 7.583, "c": 4.021}, "sites": [["Ce", "2a", 0.25, 0.25, 0.25], ["Os", "8g", 0.1053, 0.6414, 0.1385], ["B", "8g", 0.0306, 0.9128, 0.1377]]}}, "values": {"formation_energy_eV_per_atom": -0.468, "energy_above_hull_meV_per_atom": 0, "cohesive_energy_eV_per_atom": 7.27, "band_gap_eV": 0.06, "gap_is_direct": true, "least_direct_gap_eV": 0.06, "density_g_per_cm3": 13.76, "volume_Å3_per_atom": 12.66, "magnetic_order": "antiferromagnetic", "kind_of_order_is_decided_in_this_method": true, "net_moment_μB_per_formula_unit": 0.0, "formation_energy_with_spin_orbit_eV_per_atom": -0.457, "band_gap_with_spin_orbit_eV": 0.0, "dimensions_of_bonding": 3, "is_polar": false, "nearest_neighbours_Å": {"B–B": 1.78, "Os–B": 2.12, "Ce–B": 2.91}, "neighbours": {"Ce": "12 B (4 at 2.91, 4 at 3.06 and 4 at 3.46 Å) and 8 Os (4 at 3.18 and 4 at 3.21 Å)", "Os": "4 B (1 at 2.12, 1 at 2.15 and 2 at 2.17 Å), 6 Os (1 at 2.72, 4 at 2.78 and 1 at 2.89 Å) and 2 Ce at 3.18 and 3.21 Å [1 more B at 2.77 Å]", "B": "1 B at 1.78 Å, 4 Os (1 at 2.12, 1 at 2.15 and 2 at 2.17 Å) and 3 Ce (1 at 2.91, 1 at 3.06 and 1 at 3.46 Å)"}, "shortest_distances_of_other_pairs_Å": {"Ce–Ce": 4.0}, "lowest_mixture_of_other_formulas": [{"formula": "CeOs2B2", "space_group": "Fddd", "share_of_atoms": 0.556, "formation_energy_eV_per_atom": -0.535, "structure_is_from": "the Materials Project"}, {"formula": "OsB", "space_group": "P-6m2", "share_of_atoms": 0.444, "formation_energy_eV_per_atom": -0.264, "structure_is_from": "the Materials Project"}], "energy_above_that_mixture_meV_per_atom": -53}, "notes_on_the_results": {"notes": ["The relaxed crystal is itself among the listed phases, one from the Materials Project, and the Materials Project or the COD lists a sample in its space group.", "DFT often gives a metal weak moments that the real one lacks, so this one's may not be real.", "With spin–orbit coupling any gap is at most 0.01 eV."]}, "run_times": {"relaxation_and_ground_state": ["Our DFT code, r²SCAN single point, 8 runs: from 41 s (18 atoms, 192 k-points, light settings) to 12 min (36 atoms, 256 k-points, spin-polarised) on 4 vCPUs, summing to 42 min.", "Our DFT code, r²SCAN single point, 4 runs (spin-polarised): from 32 s (36 atoms, 96 k-points, light settings) to 6.9 min (18 atoms, 512 k-points) on 16 vCPUs (AMD EPYC), summing to 11 min.", "Our DFT code, r²SCAN relaxation (18 atoms, 160 k-points, spin-polarised, 10 steps): 14 min on 4 vCPUs (Intel Xeon 6975P-C).", "Our DFT code, r²SCAN single point with band energies, 3 runs (36 atoms, 256 k-points, spin-polarised): from 16 s (bands at 3 k-points) to 36 s (bands at 90 k-points) on one H100 GPU, summing to 68 s.", "Our DFT code, r²SCAN single point with band energies, 2 runs (36 atoms, spin-polarised): 74 s (81 k-points, bands at 14 k-points) and 1.9 min (256 k-points, bands at 16 k-points) on 16 vCPUs (AMD EPYC).", "Our DFT code, r²SCAN+SOC single point with band energies (36 atoms, 81 k-points, bands at 14 k-points): 11 min on 16 vCPUs (AMD EPYC).", "Together these used 10 vCPU-hours and 68 s of an H100."]}}